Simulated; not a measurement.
{"formula": "La2Cu2O5", "space_group": "P4_2/m", "property": "a calculation that gave no result", "of": {"calculation": "magnetocrystalline anisotropy", "settings": {"functional": "r2SCAN", "self-consistent": false}}, "method": {"name": "magnetocrystalline anisotropy, for the crystal as relaxed in r²SCAN+U (U = 3 eV on Cu)", "program": "dft"}, "notes": ["The remaining notes are on the crystal's structure and ground state.", "In our tests on ten oxides and oxychlorides of divalent Cu, the gap in r²SCAN with a U missed measured ones by 0.4 eV on average, and was from 1.0 too narrow to 0.4 too wide.", "r²SCAN+U can choose the wrong magnetic order, or give one to a crystal that really has none."], "caution": "The crystal's structure or ground state is in some doubt; see the notes after the results.", "structure": {"cell": {"a": 6.641, "c": 5.558}, "sites": [["La", "4j", 0.1077, 0.268, 0], ["Cu", "4j", 0.4136, 0.6819, 0], ["O", "2e", 0, 0, 0.25], ["O", "8k", 0.2148, 0.5946, 0.2424]], "relaxed_in": "r²SCAN+U (U = 3 eV on Cu)", "starting_structure": "a calculated one from the Alexandria database"}, "ground_state": {"method": "r²SCAN+U", "program": "dft", "energy_above_hull_meV_per_atom": 24, "magnetic_order": "antiferromagnetic"}, "notes_on_the_results": {"notes": ["The anisotropy is not settled, since spin–orbit coupling cants the spins or mixes the levels too strongly for second variation to hold. Second variation gives K = 0.44 MJ/m³, which isn't given as a value. Spin–orbit coupling is added to the collinear state by second variation. In r²SCAN the spin moments within atomic spheres are Cu ±0.56; O2 ±0.18 and ±0.01 μB. This calculation leaves out the U, so its moments and gap differ from the ground state's. Without spin–orbit coupling, and on a rough k-mesh, the gap is about 1.0 eV. The finest k-mesh has 216 points, with 261 empty bands and a smearing of 0.05 eV.", "The remaining notes are on the crystal's structure and ground state.", "Another structure of this formula, a measured one (COD 2005541) in space group Pbam, lies 6 meV per atom below the crystal."]}, "run_times": {"this_calculation": ["r²SCAN single point with force-theorem magnetic anisotropy, 2 runs (36 atoms, 3×3×3 k-mesh, spin-polarised): 91 s and 6.7 min (6×6×6 k-mesh for the non-self-consistent bands) on 16 vCPUs (AMD EPYC).", "pymatgen, Ewald sums of magnetic dipoles: 1 s on 4 vCPUs (Intel Xeon).", "Together these used 2.2 vCPU-hours."]}}